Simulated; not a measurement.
{"formula": "Mg2CrI6", "space_group": "C2/m", "property": "orbital make-up of the electronic states", "method": {"name": "r²SCAN+U+rVV10 (U = 1 eV on Cr), with Löwdin's projections of the states", "program": "our DFT code", "known_error": "In our tests on eleven compounds of Cr to Ni, VASP's U, which acts on other orbitals than our DFT code's, gave the d states 1 to 9 points more of the valence edge, in one made the lowest empty state another band's, and moved the d states' centre up by up to 0.4 eV and the anion's p down by up to 0.6 in the five where those were compared, while another choice of orbitals often changes a share by 10 to 60% of itself."}, "notes": ["Our DFT code projects the states on free atoms' orbitals, made orthogonal by Löwdin's method, and our own script averages over energy, so counts and shares are approximate.", "A shell's centre is the mean energy of the middle 80% of its filled states, over all its element's atoms, and its marks are the means around their 10% and 90% points. Its count includes its share of the bonds, so a formally empty shell has one too.", "Energies are from the valence-band top, and states are counted down to −17 eV. A shell may have gaps between its marks, so its centre is a mean and needn't be a level. Weight in a distant band can pull a mark far out, and the centre too.", "The U lowers the filled states of the shell that it acts on and raises the empty ones, so these figures depend on its size.", "The shares of the highest filled and the lowest empty state are means over any states that are degenerate with them. Those within 0.3 eV can differ, since a flatter band nearby can outweigh that state.", "The rest of the states lies in shells that aren't named, such as most elements' outer s, or in no orbital, as between the atoms. Most metals' empty p shells aren't projected on, so their neighbours' counts and shares take in part of that weight.", "These states are calculated without spin–orbit coupling, which would split I 5p.", "The remaining notes are on the crystal's structure and ground state.", "In our tests on five chlorides and bromides, the gap in r²SCAN with a U was up to 1.5 eV too narrow.", "r²SCAN+U+rVV10 can choose the wrong magnetic order, or give one to a crystal that really has none."], "caution": "The crystal's structure or ground state is in some doubt; see the notes after the results.", "structure": {"cell": {"a": 7.288, "b": 4.072, "c": 20.638, "beta": 92}, "sites": [["Mg", "4i", 0.3455, 0, 0.6676], ["Cr", "2a", 0, 0, 0], ["I", "4i", 0.0206, 0, 0.7488], ["I", "4i", 0.3298, 0, 0.4136], ["I", "4i", 0.3632, 0, 0.92]], "relaxed_in": "r²SCAN+U+rVV10 (U = 1 eV on Cr)", "starting_structure": "a calculated one, made by putting other elements into a structure from the Materials Project or the Crystallography Open Database and relaxing it with the learned potential PET-OMat"}, "values": {"filled_shells": {"Cr 3d": {"electrons_per_atom": 4.7, "centre_eV": -1.94, "lower_mark_eV": -3.6, "upper_mark_eV": -0.5}, "I 5p": {"electrons_per_atom": 5.5, "centre_eV": -2.72, "lower_mark_eV": -4.3, "upper_mark_eV": -1.5}}, "shares_within_0.3_eV_of_the_valence_band_top_percent": {"Cr 3d": 53, "I 5p": 43, "the rest": 3}, "shares_within_0.3_eV_of_the_conduction_band_bottom_percent": {"Cr 3d": 60, "I 5p": 35, "the rest": 5}, "shares_of_the_highest_filled_state_percent": {"Cr 3d": 48, "I 5p": 48, "the rest": 4}, "shares_of_the_lowest_empty_state_percent": {"Cr 3d": 62, "I 5p": 33, "the rest": 5}}, "ground_state": {"method": "r²SCAN+U+rVV10", "program": "our DFT code", "energy_above_hull_meV_per_atom": 5, "magnetic_order": "antiferromagnetic"}, "notes_on_the_results": {"notes": ["The remaining notes are on the crystal's structure and ground state.", "The electrons with a U may settle in several states, and this is the lowest that a search found in this cell."]}, "run_times": {"this_property": ["Our DFT code, r²SCAN+U+rVV10 single point with density of states (18 atoms, 72 k-points, 336-point k-mesh for the density of states, spin-polarised): 96 s on 16 vCPUs (AMD EPYC)."]}}